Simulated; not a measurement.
{"formula": "AgAu7Ga2Sn2", "space_group": "I4/mmm", "property": "orbital make-up of the electronic states", "method": {"name": "r²SCAN, with Löwdin's projections of the states", "program": "our DFT code", "known_error": "In our tests on 61 crystals, our DFT code and VASP agreed within 0.05 eV on a centre and 1 point on a share nine times in ten, but another choice of orbitals often changes a share by 10 to 60% of itself, and typically moves a centre by 0.1 eV, or by 0.3 for an early metal's d and 0.7 for a metal's p."}, "notes": ["Our DFT code projects the states on free atoms' orbitals, made orthogonal by Löwdin's method, and our own script averages over energy, so counts and shares are approximate.", "A shell's centre is the mean energy of the middle 80% of its filled states, over all its element's atoms, and its marks are the means around their 10% and 90% points. Its count includes its share of the bonds, so a formally empty shell has one too.", "Energies are from the Fermi level, and states are counted down to −12 eV, or −17 for Ga 4s, Ga 4p, Sn 5s and Sn 5p. A shell may have gaps between its marks, so its centre is a mean and needn't be a level. Weight in a distant band can pull a mark far out, and the centre too.", "Densities of states are of both spins, and are converged to about 5%, except beside narrow peaks and in dips. Those at the Fermi level are averaged over about 0.1 eV, so beside a steep edge they take in its tail.", "The rest of the states lies in shells that aren't named, such as most elements' outer s, or in no orbital, as between the atoms. Most metals' empty p shells aren't projected on, so their neighbours' counts and shares take in part of that weight.", "These states are calculated without spin–orbit coupling, which would split Au 5d and Sn 5p."], "values": {"filled_shells": {"Ag 4d": {"electrons_per_atom": 9.9, "centre_eV": -4.52, "lower_mark_eV": -6.3, "upper_mark_eV": -3.0}, "Au 5d": {"electrons_per_atom": 9.6, "centre_eV": -4.82, "lower_mark_eV": -6.5, "upper_mark_eV": -3.0}, "Ga 4s": {"electrons_per_atom": 1.5, "centre_eV": -6.03, "lower_mark_eV": -8.9, "upper_mark_eV": -1.3}, "Ga 4p": {"electrons_per_atom": 2.0, "centre_eV": -3.47, "lower_mark_eV": -7.3, "upper_mark_eV": -0.4}, "Sn 5s": {"electrons_per_atom": 1.7, "centre_eV": -6.88, "lower_mark_eV": -9.6, "upper_mark_eV": -1.8}, "Sn 5p": {"electrons_per_atom": 2.4, "centre_eV": -3.29, "lower_mark_eV": -7.1, "upper_mark_eV": -0.5}}, "states_at_the_fermi_level_per_eV_per_atom": 0.31, "mean_states_per_eV_per_atom_in_ranges_from_the_fermi_level": {"−1.5 to 0 eV": 0.33, "−0.3 to 0 eV": 0.33, "0 to 0.3 eV": 0.38, "0 to 1.5 eV": 0.34}, "shares_at_the_fermi_level_percent": {"Sn 5p": 25, "Ga 4p": 24, "Au 5d": 14, "Sn 5s": 4, "Ga 4s": 4, "Ag 4d": 1, "the rest": 29}, "states_at_the_fermi_level_per_eV_per_atom_of_its_element": {"Ag 4d": 0.038, "Au 5d": 0.073, "Ga 4s": 0.068, "Ga 4p": 0.45, "Sn 5s": 0.072, "Sn 5p": 0.48}}, "structure": {"cell": {"a": 3.961, "c": 32.456}, "sites": [["Ag", "2a", 0, 0, 0], ["Au", "2b", 0, 0, 0.5], ["Au", "4e", 0, 0, 0.301], ["Au", "8g", 0, 0.5, 0.0694], ["Ga", "4e", 0, 0, 0.3775], ["Sn", "4e", 0, 0, 0.2138]], "relaxed_in": "r²SCAN", "starting_structure": "a calculated one from the Alexandria database"}, "ground_state": {"method": "r²SCAN", "program": "our DFT code", "energy_above_hull_meV_per_atom": 67, "magnetic_order": "none"}, "notes_on_the_results": {"notes": ["Within 1.5 eV of the Fermi level the density of states, per eV and atom and averaged over about 0.1 eV, is highest (0.40) at +0.20 eV. Within 1.5 eV of the Fermi level it is lowest (0.29) at the lower end of that range.", "The remaining notes are on the crystal's structure and ground state.", "The crystal's relaxation began in space group C2/m with 12 atoms in the primitive cell, and ended within 0.03 Å of the higher symmetry of space group I4/mmm."]}, "run_times": {"this_property": ["Our DFT code, r²SCAN single point with density of states (12 atoms, 9×9×9 k-mesh, 17×17×17 k-mesh for the density of states): 9.4 min on 16 vCPUs (Intel Xeon)."]}}